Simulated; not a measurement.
{"formula": "Li3NpV2Se6", "space_group": "P-1", "property": "refractive index and optical absorption", "method": {"name": "r²SCAN by independent particles, moved to HSE06's gap, without excitons, local fields, phonons or spin–orbit coupling", "program": "dft", "known_error": "We have no test on magnets, and in our tests on 54 other crystals with direct gaps over 1.2 eV, it missed the refractive index measured below the gap by 3% on average."}, "notes": ["Spin–orbit coupling, which is left out, splits a partly filled f shell, and may change the gap and this spectrum markedly.", "HSE06 can open a false gap in a magnetic chalcogenide, pnictide or intermetallic compound of V, Cr, Fe, Co or Ni that is really a metal, or make a real gap far too wide: in one of our tests three times the measured one.", "The onsets share the error of HSE06's gap. We have no test on such magnets, and in our tests on four magnetic dioxides of actinides HSE06 missed the measured gap by 0.3 eV on average.", "Coordinates of k are in the reciprocal axes of the conventional cell.", "The remaining notes are on the crystal's structure and ground state.", "A partly filled 5f shell has several states in r²SCAN, and a calculation can end in one that is up to 0.1 eV per atom above the lowest, with another gap and another ranking of the magnetic orders. An order of the 5f electrons can distort a crystal far more here than it really does: in our tests it strained a cubic one by 3.5%.", "The ground state's moments on neptunium are the spins alone, without the orbital moments that spin–orbit coupling brings. The real moments on neptunium, and their order, may be quite different, or they may vanish.", "r²SCAN puts the filled 5f levels of neptunium too high and the empty ones too low, so the real gap may be much wider than r²SCAN's.", "r²SCAN can choose the wrong magnetic order, or give one to a crystal that really has none."], "caution": "Some of these results are doubtful; see the notes after them.", "structure": {"cell": {"a": 6.578, "b": 6.579, "c": 6.815, "alpha": 71.11, "beta": 81.15, "gamma": 60.97}, "sites": [["Li", "1a", 0, 0, 0], ["Li", "2i", 0.3245, 0.3501, 0.0019], ["Np", "1g", 0, 0.5, 0.5], ["V", "2i", 0.3448, 0.8443, 0.4995], ["Se", "2i", 0.0027, 0.7754, 0.7364], ["Se", "2i", 0.3525, 0.0649, 0.7475], ["Se", "2i", 0.3546, 0.5809, 0.2656]], "relaxed_in": "r²SCAN", "starting_structure": "a calculated one from the Alexandria database"}, "values": {"refractive_index_at_long_wavelengths": 2.89, "electronic_permittivity": 8.33, "refractive_index_at_589_nm": 2.92, "refractive_index_at_589_nm_by_polarisation": {"at 30° from a": 2.57, "nearly perpendicular to the ab plane": 2.83, "at 59° from b": 3.31}, "birefringence_at_long_wavelengths": 0.665, "birefringence_at_589_nm": 0.736, "abbe_number": null, "onset_of_direct_absorption_at_1_per_μm_eV": 1.37, "onset_above_band_gap_eV": 0.13, "onset_of_direct_absorption_at_10_per_μm_eV": 1.48, "direct_absorption_at_589_nm_per_μm": 7.5, "efficiency_of_an_ideal_solar_cell_0.5_μm_thick_by_direct_absorption_percent": 29.7}, "ground_state": {"method": "r²SCAN", "program": "dft", "energy_above_hull_meV_per_atom": 0, "magnetic_order": "ferromagnetic", "kind_of_order_is_decided_in_this_method": false}, "notes_on_the_results": {"notes": ["Every transition is moved up by 1.00 eV, which makes the least direct gap 1.34 eV, as in HSE06. The band gap in HSE06 is 1.25 eV, and without phonons nothing is absorbed between the two.", "The transition across r²SCAN's least direct gap, at the zone-boundary point k = (0.5, 0, −0.5), is weak: its Kane energy 2|p|²/m is 0.02 eV, as a mean over polarisations. The first transition at that point whose mean Kane energy is 1 eV or more lies 2.86 eV higher.", "Some polarisation reaches 1 per μm at 1.35 eV, and at 1.51 eV all of them do, a spread of 0.16 eV. The first polarisation lies at 28° from b and the last at 63° from b, 88° apart.", "Up to 8 eV, the mean ε₂, smoothed by 0.1 eV, has peaks of 6.0 at 1.6 eV, 4.3 at 2.6 eV and 9.9 at 4.8 eV.", "Light of 589 nm lies above the direct gap, so the index there is the real part of a complex one, which we haven't tested and which can change fast with the wavelength. The mean index rises by 0.2543 from 656 to 486 nm, for an Abbe number of 7.6, which doesn't count, since the crystal absorbs at or near those wavelengths.", "Sunlight (AM1.5G) offers 37.7 mA/cm² above the band gap of 1.25 eV, of which a film 500 nm thick on a mirror, with no reflection at its front, absorbs 34.0 by direct transitions. With only the radiative loss of a perfect absorber with that gap, a film's efficiency would be 29.7%. That is as uncertain as the absorption near the edge.", "The shift exceeds the gap that it corrects, so the strength of the absorption near the edge is uncertain. Where that absorption is strong, the index is uncertain too, even at long wavelengths. In a magnet one shift for all transitions is crude, and those within an ion's own shell, which colour many such crystals, are missing. With Np, spin–orbit coupling could lower the edge by anything from almost nothing to about 1.2 eV, and no value from this spectrum is corrected for that. If p, d or f levels of Np form a band edge, spin–orbit coupling mixes them, which can brighten a weak or forbidden transition, though not one that parity forbids, and can shrink the spread between polarisations. r²SCAN misplaces the f levels of Np, so the transitions from or to them are unreliable.", "The remaining notes are on the crystal's structure and ground state.", "The crystal's relaxation began in space group C2/m with 12 atoms in the primitive cell, and didn't keep that symmetry.", "The magnetic order is undecided, since an order that lay near or below parallel spins in rougher runs has no final run on this structure."]}, "run_times": {"this_property": ["HSE06 single point with band energies, 2 runs (12 atoms, 36 k-points, bands at 8 k-points, spin-polarised): 9.6 to 20 min each on 16 vCPUs.", "PBEsol+U single point, 2 runs (12 atoms, 18 k-points, spin-polarised): 24 s to 2.2 min each on 4 vCPUs (Intel Xeon).", "PBEsol+U search for the lowest filling of the orbitals (12 atoms, 18 k-points, spin-polarised, light settings): 5.1 min on 4 vCPUs (Intel Xeon).", "r²SCAN single point with independent-particle optics, with its SCF unconverged (12 atoms, 180 k-points, 70 empty bands, spin-polarised): 5.3 min on 16 vCPUs (Intel Xeon).", "r²SCAN single point with independent-particle optics (12 atoms, 180 k-points, 70 empty bands, k·p interpolation between the k-points, spin-polarised): 17 min on 32 vCPUs (AMD EPYC).", "r²SCAN single point with independent-particle optics (12 atoms, 180 k-points, 1 k-point for the optics, 38 empty bands, spin-polarised): 8.0 min on 16 vCPUs (Intel Xeon).", "Together these used 21 vCPU-hours."]}}